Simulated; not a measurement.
{"material": "amorphous Ge₄₈Ag₁₃Te₂₆Se₁₃", "family": "infrared chalcogenide glasses", "design": {"base": "Ge", "second": "Se", "second_percent": 13, "third": "Te", "third_percent": 26, "fourth": "Ag", "fourth_percent": 13}, "nominal_atomic_percent": {"Ag": 13.0, "Ge": 48.0, "Se": 13.0, "Te": 26.0}, "method": "One cell of this glass, which learned potentials quenched from the melt and DFT then relaxed. One cell's values scatter about the glass's. The melts were cooled under a load, which was chosen to bring six trial glasses near their measured densities. So fast a quench leaves more disorder than a real glass has, and the composition may really crystallise or unmix. VASP then calculated the cells in r²SCAN+rVV10 at one k-point, without spin. A cell counts as relaxed if no force is over 0.15 eV/Å. A learned potential proposes how the ions follow a strain or a field, and directions in which it slides are pinned. That can leave one cell's modulus a fifth too high. The moduli are Voigt's averages, an upper bound. Neighbours are counted within 0.4 Å of the sum of their covalent radii but not across four-membered rings, and their means are over the atoms. The mean bond length averages each kind of bond's median. The formation energy is from the elements' crystals and molecules, whose runs had their own cutoff and k-meshes, with no correction. The electrons' responses are plain r²SCAN's. The spectrum is of independent electrons on a finer mesh, with the empty bands raised by HSE06's shift. Tauc's line is fitted where α is 100,000 to 400,000 per cm. The index is at 1550 nm, from that spectrum alone. The index leaves out the defects' absorption, below the Tauc gap or under 0.25 eV in r²SCAN. A nearly gapless cell's index can be a fifth from the others'.", "check_against_measurements": {"summary": "Against measurements on chalcogenide films and glasses, this method's mean error, and its root-mean-square error in a change, were: density 3% low and 4% (32 cases, and 1 with no value); Young's modulus 14% low and 20% (32 cases); index 7% high and 11% (18 cases); dielectric constant κ 4% high and 24% (8 cases, and 2 with no value); Tauc gap 22% low and 29% (27 cases). Over amorphous materials of all sorts, they were 1% high and 2% for 50 bond lengths, and 1% high and 13% for 53 coordination numbers. Between like materials the Tauc gap did no better than predicting no change. There were too few cases to judge dielectric constant κ. No formation energy or thermal conductivity was compared.", "properties": {"density": {"bar": "met", "least_change_taken_as_resolved": "10%"}, "Young's modulus": {"bar": "missed, with an error in a change of 20%, against a bar of 13% and 44% for predicting no change", "least_change_taken_as_resolved": "22%"}, "refractive index": {"bar": "missed, with an error in a change of 11%, against a bar of 3.5% and 22% for predicting no change", "least_change_taken_as_resolved": "13%"}, "mean bond length": {"bar": "missed, with an error in a change of 2.7% among films, against a bar of 2% and 22% for predicting no change", "least_change_taken_as_resolved": "4%"}, "mean coordination number": {"bar": "missed, with an error in a change of 13% (15% among films), against a bar of 10% and 69% for predicting no change", "least_change_taken_as_resolved": "17%"}}, "failed": {"Tauc gap, between like materials": "an error in a change of 29%, against a bar of 9% and 24% for predicting no change"}}, "atoms_in_the_cell": {"Ag": 14, "Ge": 50, "Se": 13, "Te": 27}, "density_g_per_cm3": 5.74, "youngs_modulus_gpa": 37.154, "mean_coordination": 3.731, "mean_bond_length_angstrom": 2.647, "formation_energy_ev_per_atom": 0.051, "refractive_index": 4.589, "bulk_modulus_gpa": 32.072, "shear_modulus_gpa": 14.214, "hse06_gap_between_levels_at_gamma_ev": 0.524, "failures": ["It gave no response to a field. Its gap in r²SCAN is under 0.25 eV, which is too narrow for a finite field."], "structure_from_the_learned_potential": {"cubic_cell_side_angstrom": 13.954, "positions_angstrom": {"Ag": [[12.193, 4.276, 5.948], [1.376, 5.753, 8.589], [3.427, 1.258, 3.629], [2.689, 7.899, 9.891], [3.702, 12.758, 10.674], [6.53, 1.932, 13.908], [10.241, 11.353, 12.623], [13.889, 8.689, 9.597], [11.38, 8.801, 12.556], [6.466, 7.415, 8.514], [8.397, 5.928, 6.878], [2.05, 10.657, 9.386], [12.911, 8.304, 4.977], [8.231, 5.634, 9.754]], "Ge": [[9.189, 5.267, 0.152], [3.754, 8.956, 11.956], [0.626, 1.445, 8.724], [2.462, 3.76, 3.252], [10.528, 1.09, 1.496], [6.519, 7.653, 4.86], [12.261, 0.871, 8.202], [8.065, 7.311, 1.101], [5.982, 12.853, 0.659], [7.596, 8.366, 10.618], [9.303, 10.182, 10.624], [9.167, 13.633, 3.101], [0.138, 12.693, 5.469], [11.593, 1.863, 6.001], [10.119, 8.775, 1.724], [12.56, 12.579, 7.359], [5.739, 13.42, 12.166], [12.248, 3.83, 8.5], [2.569, 9.858, 6.146], [7.536, 1.213, 6.685], [6.973, 4.095, 2.568], [1.114, 5.853, 13.248], [0.643, 10.46, 0.144], [2.365, 13.574, 8.648], [12.88, 1.123, 0.444], [3.821, 11.861, 1.419], [13.332, 3.371, 1.273], [3.378, 2.493, 5.967], [5.365, 11.919, 8.868], [5.286, 5.234, 8.958], [12.48, 4.442, 3.39], [7.904, 11.424, 3.58], [6.082, 9.059, 0.826], [12.838, 2.027, 12.012], [4.736, 4.419, 6.685], [3.27, 8.538, 4.097], [11.514, 0.521, 10.532], [7.788, 1.905, 9.074], [10.644, 6.863, 8.817], [2.334, 12.353, 6.423], [9.673, 13.687, 11.964], [11.251, 11.813, 3.58], [2.952, 0.309, 1.243], [13.448, 11.288, 9.286], [2.021, 8.941, 1.811], [4.391, 6.456, 5.25], [7.678, 0.019, 10.661], [9.627, 0.486, 5.437], [5.547, 13.552, 6.877], [0.651, 6.891, 1.592]], "Se": [[4.171, 12.92, 4.953], [6.283, 3.392, 10.211], [4.164, 1.24, 8.03], [9.838, 9.761, 3.952], [10.434, 12.195, 6.194], [6.154, 9.616, 12.155], [13.018, 12.618, 11.195], [12.693, 5.89, 9.803], [0.997, 2.339, 10.929], [8.085, 6.411, 3.414], [5.507, 9.44, 3.576], [0.6, 13.476, 1.033], [1.042, 5.758, 3.748]], "Te": [[7.943, 8.775, 6.668], [3.241, 5.288, 10.565], [1.924, 3.49, 0.667], [11.06, 6.635, 6.185], [12.402, 4.521, 13.028], [7.97, 11.156, 0.893], [4.532, 5.361, 2.867], [6.598, 0.718, 2.593], [13.753, 10.683, 3.876], [10.02, 3.295, 2.841], [7.127, 3.707, 5.744], [9.256, 1.915, 13.312], [0.838, 8.062, 7.039], [1.119, 3.433, 6.982], [4.027, 1.402, 12.842], [13.259, 0.844, 4.195], [6.569, 4.79, 13.833], [8.055, 11.974, 8.97], [0.124, 8.439, 12.334], [9.878, 3.403, 9.686], [11.131, 9.573, 8.788], [12.069, 7.018, 2.497], [3.614, 7.444, 0.201], [9.429, 6.998, 12.02], [4.386, 9.499, 8.086], [2.928, 11.333, 12.872], [11.722, 10.671, 0.794]]}}, "structure_relaxed_by_dft": {"cubic_cell_side_angstrom": 14.063, "positions_angstrom": {"Ag": [[11.696, 4.284, 5.895], [1.573, 5.847, 8.945], [3.156, 1.426, 3.987], [2.989, 8.23, 9.757], [3.721, 12.822, 10.688], [6.753, 1.926, 0.168], [10.74, 11.446, 12.476], [0.161, 8.63, 9.529], [11.038, 8.629, 12.344], [6.902, 7.45, 8.388], [8.591, 5.504, 7.052], [1.909, 10.903, 9.627], [12.971, 8.481, 5.367], [8.502, 5.747, 9.91]], "Ge": [[9.692, 5.139, 0.288], [3.472, 9.467, 11.917], [0.616, 1.282, 8.827], [2.619, 3.772, 3.065], [10.663, 1.116, 1.521], [6.703, 7.655, 4.931], [12.311, 0.817, 8.297], [8.198, 7.142, 1.19], [5.941, 12.716, 0.53], [7.2, 8.81, 10.598], [9.256, 10.296, 10.783], [9.213, 13.71, 3.072], [0.059, 12.801, 5.488], [11.571, 1.81, 6.102], [10.662, 8.818, 1.091], [12.555, 12.638, 7.341], [5.561, 13.636, 12.262], [12.214, 3.875, 8.425], [2.709, 9.887, 6.171], [7.629, 0.993, 6.936], [7.064, 4.074, 2.851], [1.131, 6.171, 13.406], [0.509, 10.231, 0.097], [2.286, 13.472, 8.595], [13.079, 1.281, 0.582], [3.697, 11.976, 1.44], [13.442, 3.642, 1.184], [3.329, 2.557, 6.326], [5.359, 11.912, 8.865], [5.666, 5.306, 9.075], [12.807, 4.544, 3.484], [8.081, 11.393, 3.396], [6.225, 8.866, 0.892], [13.004, 1.872, 12.149], [4.804, 4.491, 6.88], [3.35, 8.52, 4.123], [11.541, 0.46, 10.635], [7.808, 1.894, 9.322], [10.683, 6.93, 8.952], [2.299, 12.395, 6.349], [9.714, 13.711, 12.135], [11.406, 11.857, 3.47], [3.082, 0.435, 1.504], [13.319, 11.136, 9.186], [2.087, 9.095, 1.885], [4.53, 6.488, 5.313], [7.652, 0.006, 10.914], [9.665, 0.344, 5.489], [5.536, 13.572, 6.906], [0.712, 6.985, 1.775]], "Se": [[4.1, 13.13, 4.87], [6.065, 3.221, 10.243], [4.147, 1.076, 8.227], [10.033, 9.772, 3.466], [10.426, 12.156, 6.207], [5.803, 10.267, 11.994], [13.031, 12.567, 11.101], [12.794, 5.922, 9.775], [1.104, 1.905, 11.103], [8.218, 6.28, 3.647], [5.653, 9.328, 3.405], [0.698, 13.801, 1.273], [1.192, 5.684, 3.853]], "Te": [[8.144, 9.039, 6.537], [3.672, 5.765, 10.758], [1.966, 3.723, 0.506], [10.979, 6.784, 6.279], [12.502, 4.443, 12.907], [7.985, 11.064, 0.704], [4.666, 5.462, 2.86], [6.673, 0.473, 2.566], [13.844, 10.704, 3.989], [10.187, 3.524, 2.596], [7.135, 3.485, 5.924], [9.363, 1.892, 13.434], [1.065, 7.956, 7.011], [1.099, 3.506, 7.412], [4.225, 1.635, 13.252], [13.461, 1.035, 4.398], [6.938, 4.899, 0.115], [8.037, 12.218, 9.027], [13.747, 8.523, 12.29], [9.903, 3.397, 9.942], [10.966, 9.635, 8.802], [12.317, 7.214, 2.725], [3.482, 7.722, 14.037], [8.681, 7.3, 12.236], [4.66, 9.469, 7.921], [2.468, 11.761, 13.03], [12.185, 11.267, 0.708]]}}, "run_times": ["melt and quench on the learned potential PET-MAD-S 1.6 (with VASP's single points, to correct its pressure), 6 runs (96 to 104 atoms): 5,100 to 8,414 s each on 4 vCPUs (AMD EPYC).", "r²SCAN+rVV10 relaxation in VASP, 6 runs (96 to 104 atoms): 728 to 2,753 s each on 16 vCPUs (AMD EPYC, Intel Xeon).", "r²SCAN response to a field in VASP, with no result, 3 runs: 94 to 131 s each on 16 vCPUs (AMD EPYC).", "r²SCAN+rVV10 elastic constants in VASP, 6 runs (96 to 104 atoms): 672 to 1,789 s each on 16 vCPUs (AMD EPYC).", "HSE06 levels in VASP, 4 runs (96 to 104 atoms): 207 to 352 s each on 16 vCPUs (AMD EPYC).", "r²SCAN optical spectrum in VASP, 4 runs (96 to 104 atoms): 402 to 673 s each on 16 vCPUs (AMD EPYC).", "r²SCAN response to a field in VASP (96 atoms): 4,185 s on 16 vCPUs (Intel Xeon).", "r²SCAN+rVV10 force constants in VASP (96 atoms): 852 s on 16 vCPUs (AMD EPYC)."]}